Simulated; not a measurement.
{"formula": "KLiZn2Cl6", "space_group": "C2/c", "property": "band gap", "method": {"name": "HSE06, without phonons or spin–orbit coupling, but for the values that name the coupling", "program": "dft"}, "notes": ["Coordinates of k are in the reciprocal axes of the conventional cell."], "caution": "The crystal's structure or ground state is in some doubt; see the notes after the results.", "values": {"band_gap_eV": 5.73, "gap_type": "indirect, but nearly direct", "valence_top_at": "zone-boundary point k = (1, 0, 0)", "conduction_bottom_at": "Γ", "least_direct_gap_eV": 5.76, "least_direct_gap_at": "Γ", "band_gap_with_spin_orbit_eV": 5.72}, "structure": {"cell": {"a": 13.153, "b": 11.701, "c": 7.25, "beta": 112.19}, "sites": [["K", "4e", 0, 0.1555, 0.25], ["Li", "4e", 0, 0.8099, 0.25], ["Zn", "8f", 0.1947, 0.4311, 0.1926], ["Cl", "8f", 0.1287, 0.2659, 0.0386], ["Cl", "8f", 0.1209, 0.0611, 0.6697], ["Cl", "8f", 0.1341, 0.4262, 0.4582]], "relaxed_in": "r²SCAN+rVV10", "starting_structure": "a calculated one from the Alexandria database"}, "ground_state": {"method": "r²SCAN+rVV10", "program": "dft", "energy_above_hull_meV_per_atom": 45, "band_gap_eV": 4.8, "magnetic_order": "none"}, "notes_on_the_results": {"notes": ["The gap with spin–orbit coupling is HSE06's, less the 0.01 eV that the coupling takes from the gap in r²SCAN on this structure.", "The remaining notes are on the crystal's structure and ground state.", "The crystal's relaxation moved far from the starting structure."], "on_the_method": {"known_error": "In our tests on ten ionic halides to which it gave 4 to 6 eV, HSE06 was 1.1 to 2.6 eV narrower than the measured band gap."}}, "run_times": {"this_property": ["HSE06 single point with band energies (20 atoms, 12 k-points, bands at 3 k-points): 10 s on 16 vCPUs (AMD EPYC).", "r²SCAN single point (20 atoms, 18 k-points): 15 s on 4 vCPUs (Intel Xeon).", "r²SCAN single point (20 atoms, 75 k-points): 18 s on 16 vCPUs (Intel Xeon).", "r²SCAN single point with band energies (20 atoms, 18 k-points, bands at 68 k-points): 14 s on 16 vCPUs (Intel Xeon).", "r²SCAN single point with band energies (20 atoms, 18 k-points, bands at 10 k-points): 25 s on 4 vCPUs (Intel Xeon).", "r²SCAN+SOC single point with band energies (20 atoms, 18 k-points, with a search for the band edges over many further k-points): 9 s on 16 vCPUs (AMD EPYC).", "Together these used 16 vCPU-minutes.", "Of these, the runs added for a study of the band edges with spin–orbit coupling (methods run: r²SCAN, r²SCAN+SOC) used 14 vCPU-minutes.", "A calculation may also rest on runs that weren't added for it."]}}